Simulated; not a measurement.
{"formula": "Pd2Pt3Ag", "space_group": "P4/mmm", "property": "relaxed structure and formation energy", "method": {"name": "r²SCAN", "program": "dft", "known_error": "On alloys and other crystals with few anions or none in our tests, it missed measured formation enthalpies by 0.05 eV per atom and volumes by 1.5% on average. Its competing phases and elements may have used any of our builds. Put on one zero, their energies agreed within 0.13 meV per atom in nine of ten, but about one magnetic run in fifty ended in another state."}, "notes": ["A learned potential took the relaxation's first steps, and DFT finished it. No distortion of lower symmetry was looked for, except any that an order of spins or orbitals brings, so the crystal may be unstable against one.", "The values with spin–orbit coupling rest on a further run, with no atom moved and the spins started along c. All the others leave it out.", "The hull is built from a list of measured and predicted phases of these elements, in the same method. Most of those were relaxed by a learned potential and then loosely by DFT, which in a few left the potential's cell as it was.", "In our tests the cohesive energies of 22 transition metals missed by 0.4 eV per atom on average, and a compound carries its elements' errors in proportion.", "The states at the Fermi level are averaged over about 0.1 eV.", "A label such as Pt1 counts that element's sites, in the structure's order.", "The formation energy is relative to fcc Pd (ferromagnetic in r²SCAN, unlike the real metal; the moments lower that metal by about 10 meV per Pd atom), fcc Pt and fcc Ag.", "Our list of phases has no other structure of this formula, so none was compared.", "The magnetic orders were compared without spin–orbit coupling, which is strong on Pt, and can change which is lowest."], "caution": "Some of these results are doubtful; see the notes after them.", "values": {"formation_energy_eV_per_atom": -0.015, "energy_above_hull_meV_per_atom": 38, "cohesive_energy_eV_per_atom": 4.7, "band_gap_eV": 0.0, "states_at_fermi_level_per_eV_per_atom": 1.13, "unenhanced_sommerfeld_coefficient_mJ_per_K2_per_mol_of_atoms": 2.67, "density_g_per_cm3": 16.23, "volume_Å3_per_atom": 15.45, "magnetic_order": "ferromagnetic", "kind_of_order_is_decided_in_this_method": false, "net_moment_μB_per_formula_unit": 1.39, "formation_energy_with_spin_orbit_eV_per_atom": -0.013, "band_gap_with_spin_orbit_eV": 0.0, "states_at_fermi_level_with_spin_orbit_per_eV_per_atom": 1.39, "dimensions_of_bonding": 3, "is_polar": false, "nearest_neighbours_Å": {"Ag–Ag": 2.77, "Pd–Pd": 2.77, "Pt–Pt": 2.77}, "neighbours": {"Pd": "4 Pd at 2.77 Å and 8 Pt at 2.77 Å [cuboctahedron]", "Pt1": "4 Pt at 2.77 Å and 8 Pd at 2.77 Å [cuboctahedron]", "Pt2": "4 Pt at 2.77 Å, 4 Pd at 2.77 Å and 4 Ag at 2.88 Å [cuboctahedron]", "Ag": "4 Ag at 2.77 Å and 8 Pt at 2.88 Å [cuboctahedron]"}, "lowest_mixture_of_other_formulas": [{"formula": "Pd3Pt5", "space_group": "R-3m", "share_of_atoms": 0.533, "formation_energy_eV_per_atom": -0.036, "structure_is_from": "Alexandria"}, {"formula": "Pd2PtAg", "space_group": "Cmmm", "share_of_atoms": 0.267, "formation_energy_eV_per_atom": -0.066, "structure_is_from": "OQMD"}, {"formula": "PtAg", "space_group": "R-3m", "share_of_atoms": 0.2, "formation_energy_eV_per_atom": -0.082, "structure_is_from": "the Materials Project"}], "energy_above_that_mixture_meV_per_atom": 38}, "structure": {"cell": {"a": 2.768, "c": 12.099}, "sites": [["Pd", "2g", 0, 0, 0.1626], ["Pt", "1c", 0.5, 0.5, 0], ["Pt", "2h", 0.5, 0.5, 0.3249], ["Ag", "1b", 0, 0, 0.5]], "relaxed_in": "r²SCAN", "before_relaxation": {"source": "a calculated one from the Alexandria database", "space_group": "P4/mmm", "cell": {"a": 2.791, "c": 12.197}, "sites": [["Pd", "2g", 0, 0, 0.1626], ["Pt", "1c", 0.5, 0.5, 0], ["Pt", "2h", 0.5, 0.5, 0.3247], ["Ag", "1b", 0, 0, 0.5]]}}, "notes_on_the_results": {"notes": ["The magnetic order is undecided, since the lowest states are too close to rank with confidence. DFT often gives a metal weak moments that the real one lacks, so this one's may not be real.", "Spin–orbit coupling's change in the states at the Fermi level is so large that it may come from a sharp peak in the density of states, and is then unreliable.", "Spin–orbit coupling takes its largest spin moment from 0.42 to 0.21 μB."]}, "run_times": {"relaxation_and_ground_state": ["The learned potential PET-MAD, first guess at the structure, which DFT may not use (6 atoms): 9 s on 4 vCPUs (AMD EPYC).", "r²SCAN single point, 23 runs: from 6 s (6 atoms, 324 k-points, light settings) to 34 s (12 atoms, 200 k-points, spin-polarised, light settings) on 4 vCPUs, summing to 5.6 min.", "r²SCAN single point, 2 runs (12 atoms, spin-polarised): 12 s (200 k-points, light settings) and 13 s (450 k-points) on 16 vCPUs (AMD EPYC).", "r²SCAN relaxation, 3 runs (spin-polarised): from 12 s (6 atoms, 900 k-points, 4 steps) to 20 s (12 atoms, 450 k-points, 4 steps) on 16 vCPUs, summing to 48 s.", "r²SCAN single point, 9 runs (12 atoms, spin-polarised, light settings): from 80 s (200 k-points) to 2.9 min (196 k-points) on 4 vCPUs, summing to 17 min.", "r²SCAN single point, 3 runs (12 atoms, 200 k-points, spin-polarised, light settings): 24 to 26 s each on 16 vCPUs (AMD EPYC), summing to 75 s.", "r²SCAN single point with band energies (6 atoms, 900 k-points, bands at 241 k-points, spin-polarised): 10 s on 16 vCPUs (AMD EPYC).", "r²SCAN single point with density of states (6 atoms, 363 k-points, 2,904-point k-mesh for the density of states, spin-polarised): 16 s on 16 vCPUs (AMD EPYC).", "r²SCAN+SOC single point with density of states (6 atoms, 363 k-points, 2,904-point k-mesh for the density of states): 31 s on 16 vCPUs (AMD EPYC).", "Together these used 2.4 vCPU-hours."]}}